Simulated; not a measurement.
{"property": "binding energies and charge levels of a defect pair", "host": "cubic BN", "formula": "BN", "space_group": "F-43m", "defect": "C on a site of N next to a vacancy of B", "symbol": "C_N–v_B", "method": "The defects' values and the gaps are calculated by DFT, and not measured. The main ones are the hybrid HSE06's, with PBE0's and r²SCAN's beside them where those were obtained. The program is the DFT code, a plane-wave PAW code, at 420 eV, with one mean-value k-point in each supercell. In every functional the cell is held at r²SCAN's lattice, and the host's sites and the distances between them are r²SCAN's. At each charge r²SCAN relaxed many starts in the small cell (sites, bonds made or broken, spins and random moves), and the best of those in the main cell. HSE06 then relaxed the best few at the charges that might be stable, with further starts where a carrier might settle on one atom. PBE0, whose gap is wider, relaxed HSE06's lowest states again. Charged cells have Kumagai and Oba's correction (Phys. Rev. B 89, 195205), by our own code, with the static permittivity. Band edges are the perfect crystal's in the same functional, a hybrid's from a coarse mesh plus r²SCAN's change to a fine one, and they aren't shifted to the measured gap. As a check of the size, r²SCAN's lowest structures were relaxed again in the large cell. There is no spin–orbit coupling, dispersion term or vibrational energy. Each run's spin is collinear and fixed. Open shells with no net spin were tried only on dangling bonds in a covalent crystal, or where some moments had turned over by themselves. Holes on separate anions were mostly tried only with parallel spins, so their net spin is undecided.", "known_error": "Against 60 measured levels of pairs, most of them in Si and none a deep one in an oxide, this method's HSE06 missed by 0.09 eV on average and by at most 0.42, so close levels or spins may be in the wrong order, and 14 of the 60 came out metastable or at or beyond a band's edge. Against 18 measured binding energies HSE06 missed by 0.21 eV on average and by at most 0.74, nearly always binding too strongly. Other functionals' values weren't checked against measurements. Levels in wide-gap oxides and nitrides are probably less sure, since they move with the share of exact exchange. The large cell moved about 95% of r²SCAN's levels and bindings by 0.09 eV or less, though it tends to move a layered host's further. Searching 61 defects again, with three times the random moves, found a lower state in HSE06 for 5 of them, by 0.2 to 0.5 eV, and at 7 of 183 stable charges.", "definitions": "The two parts are nearest neighbours of their kinds of site, and an interstitial lies beside its partner or on an atom beside it. A binding energy is the separate parts' energy less the pair's, so it's positive where they attract. At a fixed charge the parts share it in the cheapest way that their counted states allow, which may leave a hole (h⁺) or an electron (e⁻) to the crystal. At a given Fermi level each has its own stable charge, and electrons come and go at that level. A neutral defect is the lowest of its neutral state and its charged ones with their carriers given to the crystal, at the band's edge or self-trapped. Each charge has the lowest sites, shape and spin that were found for it, so a level may join states on unlike sites. Levels are thermodynamic. Stable charges, structures and unlabelled values are HSE06's. A level at or just beyond an edge is of a localised state, and may lie inside the real gap, above all where HSE06's is too narrow. Another functional's values are for the same charges, from its own valence band, and may lie outside its own gap. They're left out where no such state was obtained in it, or its lowest isn't counted. A state isn't counted if a carrier has over 30% of its weight spread on the far half of the atoms, so shallow, hydrogen-like levels are missing, and such a donor or acceptor shows as charged across the gap. Nor is one in which the host breaks down at an extreme charge, by joining its anions with more holes than the parts bring or by further atoms leaving their sites, though most that have a milder charge's shape do count, as do most pairs with v_O at +2. Such states weren't searched in full. A state's energy is its cell's less the perfect cell's, with its electrons exchanged at the valence band's top and no reservoir for its atoms. Its nearest atoms are in Å from its middle. An atom's moment is the spin in its share of the cell, which can be a neighbour's dangling bond's. A small v is a vacancy.", "notes_with_values_in_HSE06_unless_they_name_another_method": ["Some of these results are doubtful; see the notes after them."], "band_gap_eV": {"HSE06": 5.79, "PBE0": 6.56, "r2SCAN": 5.0}, "binding_energies": {"at_fixed_charge": [{"reaction": "C_N(+1) + v_B(0) → C_N–v_B(+1)", "binding_eV": {"HSE06": 1.97, "PBE0": 1.99}}, {"reaction": "C_N(0) + v_B(0) → C_N–v_B(0)", "binding_eV": {"HSE06": 2.14, "PBE0": 2.14, "r2SCAN": 1.9, "r2SCAN_in_the_large_cell": 1.92}}, {"reaction": "C_N(-1) + v_B(0) → C_N–v_B(-1)", "binding_eV": {"HSE06": 1.06, "PBE0": 1.06, "r2SCAN": 0.99, "r2SCAN_in_the_large_cell": 0.97}}, {"reaction": "C_N(-1) + v_B(-1) → C_N–v_B(-2)", "binding_eV": {"HSE06": 0.62, "PBE0": 0.62, "r2SCAN": 0.45, "r2SCAN_in_the_large_cell": 0.44}}, {"reaction": "C_N(-1) + v_B(-2) → C_N–v_B(-3)", "binding_eV": {"HSE06": -0.84, "PBE0": -0.84, "r2SCAN": -0.9, "r2SCAN_in_the_large_cell": -0.93}}], "by_fermi_level_in_HSE06": [{"fermi_level": "the valence band's top", "reaction": "C_N(+1) + v_B(+1) + e⁻ → C_N–v_B(+1)", "binding_eV": {"HSE06": 1.71}}, {"fermi_level": "mid-gap", "reaction": "C_N(-1) + v_B(-2) → C_N–v_B(-2) + e⁻", "binding_eV": {"HSE06": 0.58}}, {"fermi_level": "the conduction band's bottom", "reaction": "C_N(-1) + v_B(-3) → C_N–v_B(-3) + e⁻", "binding_eV": {"HSE06": -3.13}}], "between_neutral_defects_in_HSE06": {"binding_eV": {"HSE06": 2.14}, "with_their_carriers_in_the_crystal": []}}, "stable_charges_in_HSE06": [1, 0, -1, -2, -3], "charge_transition_levels": [{"transition": "(+1/0)", "above_valence_band_eV": {"HSE06": 0.15, "PBE0": 0.51}, "below_conduction_band_in_HSE06_eV": 5.65}, {"transition": "(0/-1)", "above_valence_band_eV": {"HSE06": 2.07, "PBE0": 2.45, "r2SCAN": 1.49, "r2SCAN_in_the_large_cell": 1.52}, "below_conduction_band_in_HSE06_eV": 3.72}, {"transition": "(-1/-2)", "above_valence_band_eV": {"HSE06": 2.69, "PBE0": 3.05, "r2SCAN": 2.21, "r2SCAN_in_the_large_cell": 2.21}, "below_conduction_band_in_HSE06_eV": 3.11}, {"transition": "(-2/-3)", "above_valence_band_eV": {"HSE06": 4.32, "PBE0": 4.69, "r2SCAN": 3.7, "r2SCAN_in_the_large_cell": 3.7}, "below_conduction_band_in_HSE06_eV": 1.47}], "parts_alone": {"C_N": {"stable_charges_in_HSE06": [1, 0, -1], "charge_transition_levels": [{"transition": "(+1/0)", "above_valence_band_eV": {"HSE06": 0.31, "PBE0": 0.67, "r2SCAN": -0.09, "r2SCAN_in_the_large_cell": -0.11}, "below_conduction_band_in_HSE06_eV": 5.48}, {"transition": "(0/-1)", "above_valence_band_eV": {"HSE06": 1.0, "PBE0": 1.36, "r2SCAN": 0.59, "r2SCAN_in_the_large_cell": 0.58}, "below_conduction_band_in_HSE06_eV": 4.79}]}, "v_B": {"stable_charges_in_HSE06": [1, 0, -1, -2, -3], "charge_transition_levels": [{"transition": "(+1/0)", "above_valence_band_eV": {"HSE06": 0.26, "PBE0": 0.63, "r2SCAN": -0.21, "r2SCAN_in_the_large_cell": -0.21}, "below_conduction_band_in_HSE06_eV": 5.54}, {"transition": "(0/-1)", "above_valence_band_eV": {"HSE06": 2.24, "PBE0": 2.62, "r2SCAN": 1.66, "r2SCAN_in_the_large_cell": 1.68}, "below_conduction_band_in_HSE06_eV": 3.55}, {"transition": "(-1/-2)", "above_valence_band_eV": {"HSE06": 2.86, "PBE0": 3.23, "r2SCAN": 2.35, "r2SCAN_in_the_large_cell": 2.34}, "below_conduction_band_in_HSE06_eV": 2.93}, {"transition": "(-2/-3)", "above_valence_band_eV": {"HSE06": 3.51, "PBE0": 3.88, "r2SCAN": 3.01, "r2SCAN_in_the_large_cell": 3.02}, "below_conduction_band_in_HSE06_eV": 2.29}]}}, "states": [{"method": "HSE06", "charge": 2, "stable_for_fermi_levels_eV": null, "net_spin_μB": 0, "structure": "One C lies on a 4-fold site of N, with 3 B at 1.57 Å. A 4-fold site of B is empty, 1.76 Å from the C.", "energy_eV": {"HSE06": 301.097}, "of_which_Kumagai_Oba_correction_eV": 0.598}, {"method": "HSE06", "charge": 1, "stable_for_fermi_levels_eV": [0.0, 0.15], "net_spin_μB": 1, "structure": "One C lies on a 4-fold site of N, with 3 B at 1.55 to 1.56 Å. A 4-fold site of B is empty, 1.80 Å from the C. Its largest moments, in μB, are 0.70 on N, 0.68 on N and -0.62 on N. With opposed moments it may be a broken-symmetry stand-in, in which case the true spin state and the gaps to other spins may differ.", "energy_eV": {"HSE06": 300.137}, "of_which_Kumagai_Oba_correction_eV": 0.142, "nearest_atoms": ["C -0.52 0.52 -0.52", "B 0.57 1.30 -1.30", "B -1.30 1.30 0.58", "B -1.30 -0.58 -1.30", "N 1.51 0.48 1.51", "N 1.53 -1.52 -0.49", "N -0.49 -1.52 1.53"], "next_state_found": {"method": "HSE06", "higher_by_eV": {"HSE06": 0.3}, "net_spin_μB": 3, "structure": "One C lies on a 4-fold site of N, with 3 B at 1.55 Å. A 4-fold site of B is empty, 1.82 Å from the C. Its largest moments, in μB, are 0.75 on N, 0.75 on N and 0.74 on N."}}, {"method": "HSE06", "charge": 0, "stable_for_fermi_levels_eV": [0.15, 2.07], "net_spin_μB": 2, "structure": "One C lies on a 4-fold site of N, with 3 B at 1.56 Å. A 4-fold site of B is empty, 1.73 Å from the C. Its largest moments, in μB, are 0.58 on N, 0.56 on N and 0.56 on N.", "energy_eV": {"HSE06": 300.283}, "of_which_Kumagai_Oba_correction_eV": 0, "nearest_atoms": ["C -0.50 0.50 -0.50", "B -1.31 1.31 0.55", "B 0.55 1.31 -1.31", "B -1.31 -0.56 -1.31", "N 1.47 -1.47 -0.49", "N 1.47 0.49 1.47", "N -0.49 -1.47 1.47"], "next_state_found": {"method": "HSE06", "higher_by_eV": {"HSE06": 0.29}, "net_spin_μB": 0, "structure": "One C lies on a 4-fold site of N, with 3 B at 1.55 to 1.57 Å. A 4-fold site of B is empty, 1.74 Å from the C. Its largest moments, in μB, are 0.71 on N, -0.61 on N and -0.13 on N. With opposed moments it may be a broken-symmetry stand-in, in which case the true spin state and the gaps to other spins may differ."}}, {"method": "HSE06", "charge": -1, "stable_for_fermi_levels_eV": [2.07, 2.69], "net_spin_μB": 1, "structure": "One C lies on a 4-fold site of N, with 3 B at 1.56 Å. A 4-fold site of B is empty, 1.70 Å from the C. Its largest moments, in μB, are 0.46 on N and 0.41 on N.", "energy_eV": {"HSE06": 302.358}, "of_which_Kumagai_Oba_correction_eV": 0.343, "nearest_atoms": ["C -0.49 0.49 -0.49", "B -1.32 -0.55 -1.31", "B -1.32 1.31 0.55", "B 0.55 1.31 -1.31", "N -0.50 -1.44 1.44", "N 1.48 -1.44 -0.50", "N 1.48 0.50 1.44"], "next_state_found": {"method": "HSE06", "higher_by_eV": {"HSE06": 0.7}, "net_spin_μB": 3, "structure": "One C lies on a 4-fold site of N, with 3 B at 1.53 Å. A 4-fold site of B is empty, 1.66 Å from the C. Its largest moments, in μB, are 0.72 on C, 0.57 on N, 0.56 on N and 0.56 on N."}}, {"method": "HSE06", "charge": -2, "stable_for_fermi_levels_eV": [2.69, 4.32], "net_spin_μB": 0, "structure": "One C lies on a 4-fold site of N, with 3 B at 1.56 Å. A 4-fold site of B is empty, 1.68 Å from the C.", "energy_eV": {"HSE06": 305.044}, "of_which_Kumagai_Oba_correction_eV": 1.175, "nearest_atoms": ["C 0.49 0.49 0.48", "B 1.31 1.31 -0.54", "B -0.55 1.31 1.31", "B 1.31 -0.55 1.31", "N -1.44 0.52 -1.44", "N 0.52 -1.44 -1.44", "N -1.44 -1.44 0.52"], "next_state_found": {"method": "HSE06", "higher_by_eV": {"HSE06": 0.87}, "net_spin_μB": 2, "structure": "One C lies on a 4-fold site of N, with 3 B at 1.53 Å. A 4-fold site of B is empty, 1.67 Å from the C. Its largest moments, in μB, are 0.71 on C, 0.61 on N and 0.19 on N."}}, {"method": "HSE06", "charge": -3, "stable_for_fermi_levels_eV": [4.32, 5.79], "net_spin_μB": 1, "structure": "One C lies on a 4-fold site of N, with 3 B at 1.52 Å. A 4-fold site of B is empty, 1.68 Å from the C. Its largest moments, in μB, are 0.71 on C.", "energy_eV": {"HSE06": 309.367}, "of_which_Kumagai_Oba_correction_eV": 2.533, "nearest_atoms": ["C 0.49 0.49 0.49", "B 1.31 -0.50 1.30", "B -0.50 1.31 1.30", "B 1.31 1.31 -0.50", "N -1.46 -1.46 0.51", "N -1.46 0.51 -1.46", "N 0.51 -1.46 -1.46"]}, {"method": "HSE06", "charge": -4, "stable_for_fermi_levels_eV": null, "net_spin_μB": 0, "structure": "One C lies on a 4-fold site of N, with 3 B at 1.47 Å. A 4-fold site of B is empty, 1.64 Å from the C.", "energy_eV": {"HSE06": 316.409}, "of_which_Kumagai_Oba_correction_eV": 4.381}], "search": {"charges_tried": [-6, -5, -4, -3, -2, -1, 0, 1, 2, 3, 4], "r2SCAN_relaxations_in_the_small_cell": 475, "r2SCAN_relaxations_in_the_main_cell": 32, "HSE06_relaxations": 15}, "host_crystal": {"lattice": "relaxed in r²SCAN", "primitive_cell_Å": ["1.8048 -1.8048 0.0000", "-1.8048 0.0000 -1.8048", "1.8048 1.8048 0.0000"], "atoms_Å": ["B 0.0000 0.0000 0.0000", "N 0.9024 -0.9024 -0.9024"], "static_permittivity_in_r2SCAN_xx_yy_zz": [6.9, 6.9, 6.9], "supercells": {"small": {"atoms": 96, "nearest_image_Å": 8.8}, "main": {"atoms": 216, "nearest_image_Å": 10.8, "matrix": [[-3, 0, 3], [-3, 0, -3], [-3, -6, -3]], "k_point": [0.23, -0.23, -0.25]}, "large": {"atoms": 512, "nearest_image_Å": 14.4}}}, "notes_on_the_results": {"notes_with_values_in_HSE06_unless_they_name_another_method": ["C_N–v_B(+1) is metastable: in r²SCAN the same atoms are 2.75 eV lower as another defect, which isn't counted and wasn't itself searched. There: One C lies on a 4-fold site of B, with 3 N at 1.48 Å. A 4-fold site of N is empty, 1.71 Å from the C. Its largest moments, in μB, are 0.54 on C.", "C_N–v_B(-3) has a charge correction of 2.5 eV, so its energy is less sure.", "In r²SCAN, at some Fermi levels, the atoms of C_N–v_B are lower as another defect of charge +2, which isn't counted. There: One C lies on a 4-fold site of B, with 3 N at 1.49 Å. A 4-fold site of N is empty, 1.58 Å from the C.", "v_B(+1) has another spin within 0.1 eV, so its spin is undecided.", "v_B(-3) has a charge correction of 2.6 eV, so its energy is less sure."]}, "run_times": ["search of many r²SCAN relaxations, four at a time, in the small cell, 16 runs (95 to 96 atoms): 336 to 844 s each on 16 vCPUs (AMD EPYC).", "r²SCAN relaxation, in the main cell, 34 runs: 24 to 269 s each on 8 vCPUs (AMD EPYC, Intel Xeon).", "HSE06 band edges, in the primitive cell (2 atoms): 5 s on 32 vCPUs (AMD EPYC).", "r²SCAN band edges, in the primitive cell, 2 runs (2 atoms): 6 to 28 s each on 32 vCPUs (AMD EPYC).", "HSE06 relaxation, in the main cell, 16 runs: 4 to 16 s each on one H100.", "r²SCAN relaxation, in the large cell, 7 runs: 4 to 8 s each on one H100.", "PBE0 relaxation, in the main cell, 7 runs: 4 to 10 s each on one H100.", "PBE0 band edges, in the primitive cell (2 atoms): 5 s on 32 vCPUs (AMD EPYC)."]}